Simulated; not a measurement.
{"formula": "Zr5VSb2", "space_group": "I4/mcm", "property": "Bader charges", "method": {"name": "r²SCAN, with Bader's analysis of the density", "program": "our DFT code", "known_error": "In our tests on over 100 crystals, our DFT code's and VASP's mean charges of an element differed by 0.01 e in the median, and by about 0.3 e at most, in perchlorates, where our DFT code's match a calculation with all the electrons."}, "notes": ["Sites are numbered by element in the order of the structure's list, and are given only where an element's atoms differ by 0.05 e or more.", "A Bader charge is not an oxidation state: in a salt it's usually smaller, and in an alloy it also counts how the atoms share the space.", "Our own script averages the atoms' charges, and gives any maximum of the density on a bond between two like atoms of a non-metal or metalloid to those atoms.", "Electrons between the atoms, as in an electride, count as an atom's unless the density has a maximum there.", "The values leave out spin–orbit coupling."], "caution": "The crystal's structure or ground state is in some doubt; see the notes after the results.", "structure": {"cell": {"a": 11.167, "c": 5.581}, "sites": [["Zr", "4b", 0, 0.5, 0.25], ["Zr", "16k", 0.0752, 0.2071, 0], ["V", "4a", 0, 0, 0.25], ["Sb", "8h", 0.1621, 0.6621, 0]], "relaxed_in": "r²SCAN", "starting_structure": "a calculated one, made by putting other elements into a structure from the Materials Project or the Crystallography Open Database and relaxing it with the learned potential PET-OMat"}, "values": {"mean_charges_e": {"Zr": 0.93, "V": -1.26, "Sb": -1.7}, "charges_of_unlike_sites_e": {"Zr1": 0.82, "Zr2": 0.96}, "mean_basin_volumes_Å3": {"Zr": 18.1, "V": 20.9, "Sb": 31.3}}, "ground_state": {"method": "r²SCAN", "program": "our DFT code", "energy_above_hull_meV_per_atom": 6, "magnetic_order": "antiferromagnetic"}, "notes_on_the_results": {"notes": ["The remaining notes are on the crystal's structure and ground state.", "DFT often gives a metal weak moments that the real one lacks, so this one's may not be real."]}, "run_times": {"this_property": ["Our DFT code, r²SCAN single point with Bader charges (16 atoms, 320 k-points, spin-polarised): 2.7 min on 16 vCPUs (AMD EPYC)."]}}